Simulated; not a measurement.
{"material": "amorphous W₈₀Cu₁₅P₅", "nominal_atomic_percent": {"Cu": 15.0, "P": 5.0, "W": 80.0}, "how_its_cells_were_made": "The learned potential PET-MAD-S 1.6 cooled 6 melts of about 100 atoms (starting temperature 3200 to 3700 K) at 35 to 40 K/ps, with its pressure corrected to DFT's, to 45% of their starting temperature, and then to 300 K in a few ps. VASP, in r²SCAN at one k-point, without spin, then relaxed each glass's atoms and volume at 0 K. So fast a quench leaves more disorder than a real glass has, and the composition may really crystallise or unmix.", "cell": "Number 4 of 6. One cell's values scatter about the glass's.", "atoms_in_the_cell": {"Cu": 15, "P": 5, "W": 80}, "structure": {"method": "A learned potential's quench, relaxed in r²SCAN by VASP.", "cubic_cell_side_angstrom": 11.588, "positions_angstrom": {"Cu": [[0.16, 10.54, 4.63], [5.18, 9.03, 5.82], [11.13, 6.39, 2.92], [0.55, 7.0, 0.72], [3.22, 5.13, 5.57], [10.47, 10.78, 9.56], [1.38, 9.5, 1.4], [10.76, 10.32, 6.99], [0.92, 10.61, 10.68], [8.66, 10.35, 8.29], [4.81, 5.72, 10.86], [3.34, 7.5, 5.69], [7.02, 3.13, 3.0], [2.95, 7.02, 10.03], [3.39, 9.95, 0.43]], "P": [[9.14, 0.27, 2.54], [9.13, 6.48, 5.91], [5.47, 2.63, 1.6], [11.45, 4.24, 3.61], [2.67, 9.31, 10.05]], "W": [[7.9, 8.82, 5.99], [5.13, 8.49, 10.42], [1.8, 10.68, 8.05], [2.09, 5.41, 2.9], [10.47, 3.66, 8.64], [4.31, 7.16, 3.45], [9.11, 6.73, 1.05], [6.9, 4.46, 0.59], [0.55, 8.29, 9.23], [0.14, 1.18, 8.48], [6.21, 7.47, 1.03], [9.42, 8.03, 8.19], [9.02, 2.29, 1.27], [2.76, 1.56, 8.74], [0.84, 5.61, 9.7], [1.17, 3.59, 7.33], [1.6, 8.22, 3.64], [5.5, 1.89, 8.36], [7.23, 6.52, 10.2], [0.85, 5.91, 5.24], [0.43, 2.72, 1.7], [1.75, 3.02, 4.49], [8.68, 7.33, 3.63], [10.16, 1.41, 6.49], [3.85, 1.07, 4.17], [8.11, 5.6, 7.88], [4.59, 5.05, 1.67], [6.01, 11.11, 4.77], [6.52, 8.83, 3.42], [8.02, 2.98, 7.24], [3.32, 7.41, 1.06], [6.72, 5.83, 2.99], [4.07, 11.49, 10.17], [8.42, 1.7, 4.56], [10.55, 8.97, 11.38], [6.49, 8.72, 8.14], [10.82, 8.82, 2.49], [10.69, 1.66, 10.93], [1.73, 0.28, 2.93], [4.68, 3.93, 4.09], [2.89, 10.17, 5.18], [4.19, 9.87, 2.84], [4.23, 2.92, 10.98], [9.26, 4.42, 2.7], [8.72, 3.89, 10.51], [1.95, 1.04, 0.15], [2.25, 6.34, 7.63], [6.03, 10.3, 0.57], [11.14, 11.43, 1.34], [8.61, 11.54, 11.46], [3.65, 8.82, 7.91], [3.04, 2.8, 2.1], [6.0, 2.1, 5.47], [1.13, 8.52, 6.55], [11.09, 6.11, 7.43], [1.5, 0.84, 6.02], [10.98, 1.53, 3.86], [8.04, 8.95, 10.63], [7.43, 0.21, 6.81], [9.97, 6.45, 10.15], [4.26, 0.59, 1.31], [1.21, 3.07, 10.31], [3.41, 4.36, 8.92], [10.32, 3.94, 5.74], [6.52, 1.5, 11.16], [10.66, 8.19, 5.1], [5.08, 6.48, 8.32], [3.58, 2.68, 6.47], [4.38, 11.51, 6.97], [8.48, 9.54, 1.72], [6.48, 11.02, 9.42], [7.75, 4.52, 5.05], [9.02, 10.42, 4.41], [8.55, 1.32, 9.13], [5.56, 4.4, 6.86], [10.94, 4.61, 0.2], [6.31, 4.04, 9.47], [6.74, 0.43, 2.45], [6.13, 6.68, 5.51], [2.32, 4.99, 0.23]]}}, "density": {"method": "The volume that VASP's r²SCAN gave after the learned potential's quench.", "known_error": "Against 31 measured amorphous metals it was 3% high on average, and its root-mean-square error in a change was 9%.", "g_per_cm3": 16.9}, "resistivity": {"method": "Calculated by the Kubo–Greenwood formula, in r²SCAN without spin, by our plane-wave PAW DFT code, at 500 eV on a shifted 3×3×3 mesh. The formula's delta function is broadened to a half-width of 0.1 eV at 1/e of its height. The conductivity is averaged over the axes. The structure is VASP's relaxed one, with no thermal motion, so the temperature enters only by the Fermi function. Spin–orbit coupling, localisation beyond the cell, and a real sample's impurities, voids and surfaces are left out.", "known_error": "It narrowly missed our bar on 93 measured amorphous metals with under 40% of Mn, Fe and Co. It was about 10% low on average, and the root-mean-square error of the logarithm was 26% (32% among films), against 53% for one constant. By a split made afterwards, the 71 that are based on transition metals give 21% against 28%, with 83% of clearly different pairs in the right order, where our bar is 85%. All ten that measure over 300 µΩ cm came out at 0.4 to 0.7 of that. Only one of the 93 held nitrogen, and none was a boride or phosphide of an early transition metal.", "at_300_k_microohm_cm": 143.0, "at_other_broadenings_microohm_cm": {"0.05 eV": 143.0, "0.2 eV": 147.0, "0.4 eV": 146.0}, "notes_on_the_results": {"cautions": ["Among the checked alloys that were calculated at 100 to 200 µΩ cm, one constant did as well as this method (22%), so a small difference from another such alloy may not be real."]}}, "density_of_states": {"method": "Our sums over the same levels, in r²SCAN without spin, by our plane-wave PAW DFT code, each broadened by exp(−x²/s²) with s = 0.15 eV, and counting both spins.", "known_error": "It wasn't checked against measurements. A measured Sommerfeld coefficient is larger than the bare one, by the electrons' coupling to vibrations and spins.", "at_the_fermi_level_per_ev_and_atom": 0.62}, "run_times": ["r²SCAN ground state and Kubo–Greenwood sums in our DFT code (100 atoms): 405 s on 16 vCPUs (AMD EPYC)."]}